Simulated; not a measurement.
{"formula": "BaCaLa2Rh", "space_group": "P4/mmm", "property": "orbital make-up of the electronic states", "method": {"name": "r²SCAN, with Löwdin's projections of the states", "program": "our DFT code", "known_error": "In our tests on 61 crystals, our DFT code and VASP agreed within 0.05 eV on a centre and 1 point on a share nine times in ten, but another choice of orbitals often changes a share by 10 to 60% of itself, and typically moves a centre by 0.1 eV, or by 0.3 for an early metal's d and 0.7 for a metal's p."}, "notes": ["Our DFT code projects the states on free atoms' orbitals, made orthogonal by Löwdin's method, and our own script averages over energy, so counts and shares are approximate.", "A shell's centre is the mean energy of the middle 80% of its filled states, over all its element's atoms, and its marks are the means around their 10% and 90% points. Its count includes its share of the bonds, so a formally empty shell has one too.", "Energies are from the Fermi level, and states are counted down to −12 eV, or −17 for Ba 5p and La 5d. A shell may have gaps between its marks, so its centre is a mean and needn't be a level. Weight in a distant band can pull a mark far out, and the centre too.", "Densities of states are of both spins, and are converged to about 5%, except beside narrow peaks and in dips. Those at the Fermi level are averaged over about 0.1 eV, so beside a steep edge they take in its tail.", "The rest of the states lies in shells that aren't named, such as most elements' outer s, or in no orbital, as between the atoms. Most metals' empty p shells aren't projected on, so their neighbours' counts and shares take in part of that weight.", "The empty d shells of Ba and Ca are projected on for the shares, and not for the counts.", "The d shells of Ba, Ca and La are wide enough to take in part of the neighbours' states, so their weight in the filled states and at the Fermi level can be too high.", "The f shell of La is empty in the free atom, so its count is mixed in from other states, and its weight in the filled states and at the Fermi level depends much on the projection.", "These states are calculated without spin–orbit coupling, which would split Ba 5p."], "structure": {"cell": {"a": 5.636, "c": 6.078}, "sites": [["Ba", "1a", 0, 0, 0], ["Ca", "1c", 0.5, 0.5, 0], ["La", "2e", 0, 0.5, 0.5], ["Rh", "1d", 0.5, 0.5, 0.5]], "relaxed_in": "r²SCAN", "starting_structure": "a calculated one from the Alexandria database"}, "values": {"filled_shells": {"Ba 5p": {"electrons_per_atom": 5.9, "centre_eV": -14.43, "lower_mark_eV": -14.5, "upper_mark_eV": -14.4}, "La 5d": {"electrons_per_atom": 2.3, "centre_eV": -1.39, "lower_mark_eV": -3.1, "upper_mark_eV": -0.2}, "La 4f": {"electrons_per_atom": 0.2, "centre_eV": -1.79, "lower_mark_eV": -2.9, "upper_mark_eV": -0.1}, "Rh 4d": {"electrons_per_atom": 8.4, "centre_eV": -2.69, "lower_mark_eV": -3.2, "upper_mark_eV": -2.0}}, "states_at_the_fermi_level_per_eV_per_atom": 0.87, "mean_states_per_eV_per_atom_in_ranges_from_the_fermi_level": {"−1.5 to 0 eV": 0.9, "−0.3 to 0 eV": 1.04, "0 to 0.3 eV": 0.73, "0 to 1.5 eV": 1.41}, "shares_at_the_fermi_level_percent": {"La 5d": 40, "Ba 5d": 22, "Ca 3d": 10, "Rh 4d": 4, "La 4f": 4, "the rest": 19}, "states_at_the_fermi_level_per_eV_per_atom_of_its_element": {"Ba 5d": 0.98, "Ca 3d": 0.46, "La 5d": 0.87, "La 4f": 0.085, "Rh 4d": 0.19}}, "ground_state": {"method": "r²SCAN", "program": "our DFT code", "energy_above_hull_meV_per_atom": 61, "magnetic_order": "none"}, "notes_on_the_results": {"notes": ["Within 1.5 eV of the Fermi level the density of states, per eV and atom and averaged over about 0.1 eV, is highest (2.09) at +1.15 eV. Within 1.5 eV of the Fermi level it is lowest (0.70) at the lower end of that range."]}, "run_times": {"this_property": ["Our DFT code, r²SCAN single point with density of states, 2 runs (5 atoms, 294 k-points, 1,584-point k-mesh for the density of states): 45 to 48 s each on 4 vCPUs (AMD EPYC).", "Of these, the runs added for the analysis of the shells (methods run: r²SCAN) used 3.0 vCPU-minutes.", "Of these, the runs added for the analysis of the Fermi level (methods run: r²SCAN) used 3.2 vCPU-minutes.", "A calculation may also rest on runs that weren't added for it."]}}